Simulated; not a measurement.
{"formula": "Gd6WO12", "space_group": "R-3", "property": "altermagnetism and spin splitting", "method": {"name": "r²SCAN", "program": "dft", "known_error": "Its classing of a given order agreed with a second analysis for all 137 antiferromagnets in our tests, so it is as sure as the calculated order and structure."}, "notes": ["These values belong to the calculated collinear order, which may well not be the real one, and another order would have others.", "The values leave out spin–orbit coupling.", "The remaining notes are on the crystal's structure and ground state.", "In a wide-gap oxide of Ti, V, Nb, Ta, Mo or W, the gap in r²SCAN is typically 0 to 15% below the measured edge of absorption, by our tests.", "With spin–orbit coupling a gap in r²SCAN is usually too narrow, so it needn't be nearer the real one than the gap without.", "r²SCAN can choose the wrong magnetic order, or give one to a crystal that really has none."], "structure": {"cell": {"a": 9.896, "c": 9.472}, "sites": [["Gd", "18f", 0.0441, 0.2558, 0.6448], ["W", "3a", 0, 0, 0], ["O", "18f", 0.034, 0.2242, 0.4013], ["O", "18f", 0.0386, 0.1808, 0.8893]], "relaxed_in": "r²SCAN", "starting_structure": "a calculated one from the Materials Project"}, "values": {"is_altermagnet": false, "largest_spin_moment_within_a_sphere_μB": 6.83}, "ground_state": {"method": "r²SCAN", "program": "dft", "energy_above_hull_meV_per_atom": 0, "magnetic_order": "antiferromagnetic"}, "notes_on_the_results": {"notes": ["In the calculated order, spins are opposed in all of the Gd–Gd pairs at 3.61 Å and in 3/5 at 3.65 Å. The real crystal's pattern can be another.", "It isn't an altermagnet, since an inversion takes one spin's atoms to the other's, which makes the two spins' bands the same at every k-point. None of the orders that were searched is one."]}}